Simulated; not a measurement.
{"formula": "Sr2Au3Ge", "space_group": "Pmm2", "property": "orbital make-up of the electronic states", "method": {"name": "r²SCAN, with Löwdin's projections of the states", "program": "our DFT code", "known_error": "In our tests on 61 crystals, our DFT code and VASP agreed within 0.05 eV on a centre and 1 point on a share nine times in ten, but another choice of orbitals often changes a share by 10 to 60% of itself, and typically moves a centre by 0.1 eV, or by 0.3 for an early metal's d and 0.7 for a metal's p."}, "notes": ["Our DFT code projects the states on free atoms' orbitals, made orthogonal by Löwdin's method, and our own script averages over energy, so counts and shares are approximate.", "A shell's centre is the mean energy of the middle 80% of its filled states, over all its element's atoms, and its marks are the means around their 10% and 90% points. Its count includes its share of the bonds, so a formally empty shell has one too.", "Energies are from the Fermi level, and states are counted down to −12 eV, or −17 for Ge 4s and Ge 4p. A shell may have gaps between its marks, so its centre is a mean and needn't be a level. Weight in a distant band can pull a mark far out, and the centre too.", "Densities of states are of both spins, and are converged to about 5%, except beside narrow peaks and in dips. Those at the Fermi level are averaged over about 0.1 eV, so beside a steep edge they take in its tail.", "The rest of the states lies in shells that aren't named, such as most elements' outer s, or in no orbital, as between the atoms. Most metals' empty p shells aren't projected on, so their neighbours' counts and shares take in part of that weight.", "The empty d shell of Sr is projected on for the shares, and not for the counts.", "The d shell of Sr is wide enough to take in part of the neighbours' states, so its weight at the Fermi level can be too high.", "These states are calculated without spin–orbit coupling, which would split Au 5d."], "structure": {"cell": {"a": 4.033, "b": 4.649, "c": 8.009}, "sites": [["Sr", "1a", 0, 0, 0], ["Sr", "1b", 0, 0.5, 0.4834], ["Au", "1c", 0.5, 0, 0.3307], ["Au", "1c", 0.5, 0, 0.6818], ["Au", "1d", 0.5, 0.5, 0.1375], ["Ge", "1d", 0.5, 0.5, 0.8127]], "relaxed_in": "r²SCAN", "starting_structure": "a calculated one from the Alexandria database"}, "values": {"filled_shells": {"Au 5d": {"electrons_per_atom": 9.8, "centre_eV": -4.59, "lower_mark_eV": -5.6, "upper_mark_eV": -3.4}, "Ge 4s": {"electrons_per_atom": 1.7, "centre_eV": -8.48, "lower_mark_eV": -9.7, "upper_mark_eV": -2.8}, "Ge 4p": {"electrons_per_atom": 3.5, "centre_eV": -2.45, "lower_mark_eV": -5.7, "upper_mark_eV": -0.4}}, "states_at_the_fermi_level_per_eV_per_atom": 0.34, "mean_states_per_eV_per_atom_in_ranges_from_the_fermi_level": {"−1.5 to 0 eV": 0.38, "−0.3 to 0 eV": 0.35, "0 to 0.3 eV": 0.39, "0 to 1.5 eV": 0.44}, "shares_at_the_fermi_level_percent": {"Sr 4d": 29, "Ge 4p": 29, "Au 5d": 8, "Ge 4s": 2, "the rest": 31}, "states_at_the_fermi_level_per_eV_per_atom_of_its_element": {"Sr 4d": 0.3, "Au 5d": 0.057, "Ge 4s": 0.039, "Ge 4p": 0.6}}, "ground_state": {"method": "r²SCAN", "program": "our DFT code", "energy_above_hull_meV_per_atom": 25, "magnetic_order": "none"}, "notes_on_the_results": {"notes": ["Within 1.5 eV of the Fermi level the density of states, per eV and atom and averaged over about 0.1 eV, is highest (0.55) at −0.45 eV. Within 1.5 eV of the Fermi level it is lowest (0.28) at the lower end of that range."]}, "run_times": {"this_property": ["Our DFT code, r²SCAN single point with density of states, 2 runs (6 atoms, 360 k-points, 1,792-point k-mesh for the density of states): 31 to 32 s each on 16 vCPUs (AMD EPYC).", "Of these, the runs added for the analysis of the shells (methods run: r²SCAN) used 8.3 vCPU-minutes.", "Of these, the runs added for the analysis of the Fermi level (methods run: r²SCAN) used 8.5 vCPU-minutes.", "A calculation may also rest on runs that weren't added for it."]}}